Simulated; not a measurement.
{"series": "recombinative desorption, as the reaction changes (crystal: Ge; face: (001)-2×1; cover of the other sites: none; site: neighbouring atoms of two dimers in one row; site's atoms: Ge and Sn)", "what_changes": "the reaction", "about": "These values are gathered from the members' own records, and the series may have further members that aren't given here. A pair of members is compared in the methods that have both. The methods disagree on it if two put it in opposite orders, each by more than any stated margin, and it's otherwise too close to tell if one is within that margin. Signs are counted likewise. A percentage is null where the mean size is within the margin. Agreement between methods doesn't show that they're right.", "quantities": [{"quantity": "the barrier from the lowest earlier minimum on the surface to the saddle, in eV", "methods_and_checks": ["Plane-wave PAW DFT on slabs in the DFT code, with no zero-point terms. A learned potential proposed the structures, r²SCAN+rVV10 converged them, and any other method is a single point on those. This sort of step missed our check against measurements. Against 6 measured barriers to the desorption of H₂ from Si, Ge and diamond, and of HCl and HBr from Ge, with zero-point terms added and the lowest of our mechanisms for each, r²SCAN+rVV10 was off by 0.33 eV on average (15% of their mean size), and too high in 4. On the same structures the error was 0.34 eV (15%) in HSE06-D3(BJ), 0.43 eV (19%) in rev-vdW-DF2, 0.49 eV (21%) in RPBE. Of 8 differences over 0.3 eV between those cases, r²SCAN+rVV10 had the right sign in 8, and was off by 0.63 eV (39%) on average. Most of the references rest on desorption peaks with an assumed prefactor, and are uncertain by about 15%. The largest misses, on diamond, are each for one mechanism. RPBE has no dispersion term, so can put a state that dispersion binds, as it does a large adsorbed molecule, far too high. The methods' agreement is therefore also counted without it."], "members": [{"member": "Br* + H* → HBr(g), at neighbouring atoms of two dimers in one row (Ge–Br and Sn–H)", "note": "No path was found."}, {"member": "CH₃* + H* → CH₄(g), at neighbouring atoms of two dimers in one row (Ge–CH₃ and Sn–H)", "r²SCAN+rVV10": 2.42, "HSE06-D3(BJ)": 2.56, "rev-vdW-DF2": 2.1, "RPBE": 2.17}, {"member": "Cl* + H* → HCl(g), at neighbouring atoms of two dimers in one row (Ge–Cl and Sn–H)", "r²SCAN+rVV10": 1.11, "HSE06-D3(BJ)": 1.17, "rev-vdW-DF2": 0.91, "RPBE": 0.96}, {"member": "F* + H* → HF(g), at neighbouring atoms of two dimers in one row (Ge–F and Sn–H)", "r²SCAN+rVV10": 1.36, "HSE06-D3(BJ)": 1.44, "rev-vdW-DF2": 1.13, "RPBE": 1.2}, {"member": "H* + Br* → HBr(g), at neighbouring atoms of two dimers in one row (Ge–H and Sn–Br)", "note": "The path rises with no saddle."}, {"member": "H* + Cl* → HCl(g), at neighbouring atoms of two dimers in one row (Ge–H and Sn–Cl)", "note": "Its own record lists a doubt. Its saddle is very loose, or another motion's.", "r²SCAN+rVV10": 1.39, "HSE06-D3(BJ)": 1.31, "rev-vdW-DF2": 1.13, "RPBE": 1.11}, {"member": "H* + H* → H₂(g), at neighbouring atoms of two dimers in one row (Ge–H and Sn–H)", "r²SCAN+rVV10": 1.23, "HSE06-D3(BJ)": 1.33, "rev-vdW-DF2": 1.02, "RPBE": 1.06}, {"member": "I* + H* → HI(g), at neighbouring atoms of two dimers in one row (Ge–I and Sn–H)", "note": "No path was found."}], "agreement": {"margin": 0.03, "all methods but RPBE": {"on_each_member's_sign": {"agree": 5, "disagree": 0}, "on_each_pair's_order": {"agree": 8, "disagree": 0, "too_close_to_tell": 2}}, "all methods": {"on_each_member's_sign": {"agree": 5, "disagree": 0}, "on_each_pair's_order": {"agree": 8, "disagree": 0, "too_close_to_tell": 2}}, "HSE06-D3(BJ) against r²SCAN+rVV10": {"on_each_member's_sign": {"agree": 5, "disagree": 0}, "on_each_pair's_order": {"agree": 8, "disagree": 0, "too_close_to_tell": 2}, "mean_difference": 0.06, "mean_absolute_difference_as_percent_of_the_mean_size": 6.1, "mean_absolute_difference_in_changes_between_members_as_percent_of_their_mean_size": 17.3}, "rev-vdW-DF2 against r²SCAN+rVV10": {"on_each_member's_sign": {"agree": 5, "disagree": 0}, "on_each_pair's_order": {"agree": 9, "disagree": 0, "too_close_to_tell": 1}, "mean_difference": -0.244, "mean_absolute_difference_as_percent_of_the_mean_size": 16.2, "mean_absolute_difference_in_changes_between_members_as_percent_of_their_mean_size": 10.4}, "RPBE against r²SCAN+rVV10": {"on_each_member's_sign": {"agree": 5, "disagree": 0}, "on_each_pair's_order": {"agree": 9, "disagree": 0, "too_close_to_tell": 1}, "mean_difference": -0.202, "mean_absolute_difference_as_percent_of_the_mean_size": 13.4, "mean_absolute_difference_in_changes_between_members_as_percent_of_their_mean_size": 12.6}}}, {"quantity": "the largest rise on the whole way from the reactants to the products, any desorption included, in eV", "methods_and_checks": ["Plane-wave PAW DFT on slabs in the DFT code, with no zero-point terms. A learned potential proposed the structures, r²SCAN+rVV10 converged them, and any other method is a single point on those. This sort of step missed our check against measurements. Against 6 measured barriers to the desorption of H₂ from Si, Ge and diamond, and of HCl and HBr from Ge, with zero-point terms added and the lowest of our mechanisms for each, r²SCAN+rVV10 was off by 0.33 eV on average (15% of their mean size), and too high in 4. On the same structures the error was 0.34 eV (15%) in HSE06-D3(BJ), 0.43 eV (19%) in rev-vdW-DF2, 0.49 eV (21%) in RPBE. Of 8 differences over 0.3 eV between those cases, r²SCAN+rVV10 had the right sign in 8, and was off by 0.63 eV (39%) on average. Most of the references rest on desorption peaks with an assumed prefactor, and are uncertain by about 15%. The largest misses, on diamond, are each for one mechanism. RPBE has no dispersion term, so can put a state that dispersion binds, as it does a large adsorbed molecule, far too high. The methods' agreement is therefore also counted without it."], "members": [{"member": "Br* + H* → HBr(g), at neighbouring atoms of two dimers in one row (Ge–Br and Sn–H)", "note": "No path was found."}, {"member": "CH₃* + H* → CH₄(g), at neighbouring atoms of two dimers in one row (Ge–CH₃ and Sn–H)", "r²SCAN+rVV10": 2.42, "HSE06-D3(BJ)": 2.56, "rev-vdW-DF2": 2.1, "RPBE": 2.17}, {"member": "Cl* + H* → HCl(g), at neighbouring atoms of two dimers in one row (Ge–Cl and Sn–H)", "r²SCAN+rVV10": 1.37, "HSE06-D3(BJ)": 1.32, "rev-vdW-DF2": 1.06, "RPBE": 0.96}, {"member": "F* + H* → HF(g), at neighbouring atoms of two dimers in one row (Ge–F and Sn–H)", "r²SCAN+rVV10": 1.36, "HSE06-D3(BJ)": 1.44, "rev-vdW-DF2": 1.13, "RPBE": 1.2}, {"member": "H* + Br* → HBr(g), at neighbouring atoms of two dimers in one row (Ge–H and Sn–Br)", "note": "No saddle was found.", "r²SCAN+rVV10": 1.87, "HSE06-D3(BJ)": 1.84, "rev-vdW-DF2": 1.51, "RPBE": 1.2}, {"member": "H* + Cl* → HCl(g), at neighbouring atoms of two dimers in one row (Ge–H and Sn–Cl)", "note": "Its own record lists a doubt.", "r²SCAN+rVV10": 1.66, "HSE06-D3(BJ)": 1.58, "rev-vdW-DF2": 1.31, "RPBE": 1.11}, {"member": "H* + H* → H₂(g), at neighbouring atoms of two dimers in one row (Ge–H and Sn–H)", "r²SCAN+rVV10": 1.23, "HSE06-D3(BJ)": 1.33, "rev-vdW-DF2": 1.02, "RPBE": 1.06}, {"member": "I* + H* → HI(g), at neighbouring atoms of two dimers in one row (Ge–I and Sn–H)", "note": "No path was found."}], "agreement": {"margin": 0.03, "all methods but RPBE": {"on_each_member's_sign": {"agree": 6, "disagree": 0}, "on_each_pair's_order": {"agree": 13, "disagree": 0, "too_close_to_tell": 2}}, "all methods": {"on_each_member's_sign": {"agree": 6, "disagree": 0}, "on_each_pair's_order": {"agree": 11, "disagree": 2, "too_close_to_tell": 2}}, "HSE06-D3(BJ) against r²SCAN+rVV10": {"on_each_member's_sign": {"agree": 6, "disagree": 0}, "on_each_pair's_order": {"agree": 13, "disagree": 0, "too_close_to_tell": 2}, "mean_difference": 0.0267, "mean_absolute_difference_as_percent_of_the_mean_size": 4.8, "mean_absolute_difference_in_changes_between_members_as_percent_of_their_mean_size": 21.4}, "rev-vdW-DF2 against r²SCAN+rVV10": {"on_each_member's_sign": {"agree": 6, "disagree": 0}, "on_each_pair's_order": {"agree": 14, "disagree": 0, "too_close_to_tell": 1}, "mean_difference": -0.297, "mean_absolute_difference_as_percent_of_the_mean_size": 18.0, "mean_absolute_difference_in_changes_between_members_as_percent_of_their_mean_size": 14.4}, "RPBE against r²SCAN+rVV10": {"on_each_member's_sign": {"agree": 6, "disagree": 0}, "on_each_pair's_order": {"agree": 11, "disagree": 2, "too_close_to_tell": 2}, "mean_difference": -0.368, "mean_absolute_difference_as_percent_of_the_mean_size": 22.3, "mean_absolute_difference_in_changes_between_members_as_percent_of_their_mean_size": 49.5}}}, {"quantity": "the reaction energy, in eV", "methods_and_checks": ["Plane-wave PAW DFT on slabs in the DFT code, with no zero-point terms. A learned potential proposed the structures, r²SCAN+rVV10 converged them, and any other method is a single point on those. This sort of step missed our check against measurements. Against 6 measured barriers to the desorption of H₂ from Si, Ge and diamond, and of HCl and HBr from Ge, with zero-point terms added and the lowest of our mechanisms for each, r²SCAN+rVV10 was off by 0.33 eV on average (15% of their mean size), and too high in 4. On the same structures the error was 0.34 eV (15%) in HSE06-D3(BJ), 0.43 eV (19%) in rev-vdW-DF2, 0.49 eV (21%) in RPBE. Of 8 differences over 0.3 eV between those cases, r²SCAN+rVV10 had the right sign in 8, and was off by 0.63 eV (39%) on average. Most of the references rest on desorption peaks with an assumed prefactor, and are uncertain by about 15%. The largest misses, on diamond, are each for one mechanism. RPBE has no dispersion term, so can put a state that dispersion binds, as it does a large adsorbed molecule, far too high. The methods' agreement is therefore also counted without it."], "members": [{"member": "Br* + H* → HBr(g), at neighbouring atoms of two dimers in one row (Ge–Br and Sn–H)", "r²SCAN+rVV10": 1.56, "HSE06-D3(BJ)": 1.56, "rev-vdW-DF2": 1.25, "RPBE": 0.87}, {"member": "CH₃* + H* → CH₄(g), at neighbouring atoms of two dimers in one row (Ge–CH₃ and Sn–H)", "r²SCAN+rVV10": 0.32, "HSE06-D3(BJ)": 0.27, "rev-vdW-DF2": -0.01, "RPBE": -0.34}, {"member": "Cl* + H* → HCl(g), at neighbouring atoms of two dimers in one row (Ge–Cl and Sn–H)", "r²SCAN+rVV10": 1.37, "HSE06-D3(BJ)": 1.32, "rev-vdW-DF2": 1.06, "RPBE": 0.72}, {"member": "F* + H* → HF(g), at neighbouring atoms of two dimers in one row (Ge–F and Sn–H)", "r²SCAN+rVV10": 1.06, "HSE06-D3(BJ)": 0.84, "rev-vdW-DF2": 0.72, "RPBE": 0.48}, {"member": "H* + Br* → HBr(g), at neighbouring atoms of two dimers in one row (Ge–H and Sn–Br)", "r²SCAN+rVV10": 1.87, "HSE06-D3(BJ)": 1.84, "rev-vdW-DF2": 1.51, "RPBE": 1.2}, {"member": "H* + Cl* → HCl(g), at neighbouring atoms of two dimers in one row (Ge–H and Sn–Cl)", "note": "Its own record lists a doubt.", "r²SCAN+rVV10": 1.66, "HSE06-D3(BJ)": 1.58, "rev-vdW-DF2": 1.31, "RPBE": 1.03}, {"member": "H* + H* → H₂(g), at neighbouring atoms of two dimers in one row (Ge–H and Sn–H)", "r²SCAN+rVV10": 0.65, "HSE06-D3(BJ)": 0.61, "rev-vdW-DF2": 0.29, "RPBE": 0.14}, {"member": "I* + H* → HI(g), at neighbouring atoms of two dimers in one row (Ge–I and Sn–H)", "r²SCAN+rVV10": 1.7, "HSE06-D3(BJ)": 1.77, "rev-vdW-DF2": 1.38, "RPBE": 0.95}], "agreement": {"margin": 0.03, "all methods but RPBE": {"on_each_member's_sign": {"agree": 7, "disagree": 0, "too_close_to_tell": 1}, "on_each_pair's_order": {"agree": 27, "disagree": 0, "too_close_to_tell": 1}}, "all methods": {"on_each_member's_sign": {"agree": 7, "disagree": 1}, "on_each_pair's_order": {"agree": 26, "disagree": 1, "too_close_to_tell": 1}}, "HSE06-D3(BJ) against r²SCAN+rVV10": {"on_each_member's_sign": {"agree": 8, "disagree": 0}, "on_each_pair's_order": {"agree": 27, "disagree": 0, "too_close_to_tell": 1}, "mean_difference": -0.05, "mean_absolute_difference_as_percent_of_the_mean_size": 5.3, "mean_absolute_difference_in_changes_between_members_as_percent_of_their_mean_size": 13.8}, "rev-vdW-DF2 against r²SCAN+rVV10": {"on_each_member's_sign": {"agree": 7, "disagree": 0, "too_close_to_tell": 1}, "on_each_pair's_order": {"agree": 28, "disagree": 0}, "mean_difference": -0.335, "mean_absolute_difference_as_percent_of_the_mean_size": 26.3, "mean_absolute_difference_in_changes_between_members_as_percent_of_their_mean_size": 3.9}, "RPBE against r²SCAN+rVV10": {"on_each_member's_sign": {"agree": 7, "disagree": 1}, "on_each_pair's_order": {"agree": 27, "disagree": 1}, "mean_difference": -0.643, "mean_absolute_difference_as_percent_of_the_mean_size": 50.4, "mean_absolute_difference_in_changes_between_members_as_percent_of_their_mean_size": 13.0}}}]}